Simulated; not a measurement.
{"fragment": "CO2", "formula": "CO2", "covered_by": "CO*, 10 in the cell, or 9.4 a nm²", "face": "Rh(211)", "about": "Part of a network of reactions for the thermal atomic layer deposition of Rh on itself. The slab was cut from the crystal at rev-vdW-DF2's lattice (a = 3.811 Å), and is 8.4 Å thick, with its lowest 50% of atoms held. It has (111) terraces three atoms wide, between (100) steps. In rev-vdW-DF2's tests of this slab with Cl, CO and an adatom, a finer k-mesh than the energies' moved an energy of adsorption by up to 0.02 eV (1.3%), a wider cell (where the site was the same) by 0.006 eV (0.4%), and more held layers by 0.03 eV (1.7%), where the percentages are of those energies' mean size. The clean slab has no moment in rev-vdW-DF2, but r²SCAN+rVV10 has a magnetic state that is 2 meV an atom lower, which isn't used.", "method": "Plane-wave PAW DFT in our DFT code. rev-vdW-DF2 made the structures and vibrations, from starts that learned potentials proposed, and r²SCAN+rVV10, optB88-vdW and RPBE are single points on those structures. optB88-vdW is close kin to rev-vdW-DF2, so their agreement shows little. RPBE has no dispersion, so it binds large fragments too weakly, to the slab and to each other. A star marks what is adsorbed. Energies are electronic, with no zero-point energy unless they say so. PET-MAD ran with D3 dispersion. The slab is Rh72, with its lowest 36 atoms held, in a cell of 1.07 nm² by 27.5 Å, with a dipole correction. Its k-mesh is 2×2 shifted for structures and 3×3 for energies, which are extrapolated from a Gaussian smearing of 0.2 eV. Each energy had a search for lower electronic states. rev-vdW-DF2's also tested for a magnet, and the other methods have spin only where it found one. In a bond or a structure the slab's atoms are marked (s) and the layer's (l), and z is from the slab's highest atom under the layer alone. Atoms count as bonded within 1.22 times the sum of their covalent radii plus 0.1 Å, and hollows of different stacking aren't told apart. Wavenumbers are with the slab held still, so by the reduced mass the stretch of a bond to one of its atoms is too low, by up to about half where that atom is much the lighter. The layer is held still too, so the stretch of a heavy atom's bond to one of its light atoms can be several times too low. The layer's copies are spectators, and whatever the equation names is added to them. Every structure has that same count, which stay whole on the slab but are arranged anew, and its energy is taken against the layer alone, as its own search arranged it, which needn't be the lowest way. What is added can squeeze the spectators into the rest of a small cell, which can cost more than on a wide face at this coverage. Only a metal atom that is added, bare or in a complex, may bond to spectators, and not if one of its ligands is their like. Any other bond to one counts as another species, and so as another step. Whether such a layer would form, or last at a process's temperature, isn't tested here.", "the_layer_alone_in_rev-vdW-DF2": {"copies_by_their_bonds": {"C to 2 Rh": 7, "C to 1 Rh": 2, "C to 3 Rh": 1}}, "known_errors": ["Against 9 binding energies of H, O and small molecules on Ru, Rh and Ir, derived from measurements, the mean absolute error was 0.33 eV (29% of the mean size) in rev-vdW-DF2, 0.49 (43%) in r²SCAN+rVV10, 0.33 (29%) in optB88-vdW and 0.29 (25%) in RPBE. In rev-vdW-DF2, all of them were too strong. RPBE's error is mostly that of NH₃ and two alkanes, which it binds too weakly or not at all. In rev-vdW-DF2, 7 differences between them of over 0.2 eV (0.61 on average) were 25% off, and 100% had the right sign. So rev-vdW-DF2 missed our pass mark (0.2 eV and 25%, with differences under 50% off and 85% right in sign). Trends between faces are barely tested. No measured case had a halogen, a precursor or a large ligand, or was on Mo or a compound.", "That check is of clean faces. Among spectators only two values were checked, water's binding among O on Ru and CO's barrier to burning among O on Rh (with 0.44 of a layer, against the measured 0.5), and the mean absolute error was 0.18 eV (20% of the mean size) in rev-vdW-DF2, 0.33 (37%) in r²SCAN+rVV10, 0.18 (21%) in optB88-vdW and 0.27 (30%) in RPBE. These are too few for a pass.", "A lower arrangement may exist. A fragment that is no step's reactant has seldom had such a start.", "Of 161 random states and tops on covered faces, a search twice as long from another seed found one lower by over 0.1 eV for 29 (18%), by 1.12 eV at most, and only a higher one for 25. It found one for 1 of the 2 that had none.", "In 14 random cases with no spin in the narrower cells, VASP's r²SCAN+rVV10 gave the saddles' heights over their two ends within 0.008 eV of this program's on average (1.0% of their mean size), and 0.04 eV at worst."], "search": "The learned potential PET-MAD relaxed 68 starts, and then 48 changes to the lowest. Another learned potential relaxed the lowest again. DFT relaxed 5 of the proposed structures.", "reaction": "CO2(g) → CO2*", "its_energy_eV": {"covered": {"rev-vdW-DF2": -0.19, "r²SCAN+rVV10": -0.27, "optB88-vdW": -0.23, "RPBE": 0.21, "range": "0.48 eV, 213% of their mean size (0.08 eV without RPBE)", "signs": "differ, but only by RPBE's"}, "clean": {"rev-vdW-DF2": -0.69, "r²SCAN+rVV10": -1.05, "optB88-vdW": -0.61, "RPBE": 0.37}}, "rise_from_the_clean_face_eV": {"rev-vdW-DF2": 0.5, "r²SCAN+rVV10": 0.77, "optB88-vdW": 0.38, "RPBE": -0.16, "range": "0.93 eV, 206% of their mean size (0.39 eV without RPBE)", "signs": "differ, but only by RPBE's"}, "in_rev-vdW-DF2": {"bonded": "it lies clear of the slab", "bonded_on_the_clean_face": "O to 1 Rh; C to 3 Rh; O to 2 Rh", "bonds_to_the_slab_Å": "none, and the nearest contact is 4.00 Å", "own_bonds_Å": {"O1–C2": 1.17, "C2–O3": 1.17}, "bader_charge_e": -0.0, "bader_charges_e": {"O1": -1.08, "C2": 2.18, "O3": -1.1}, "work_function_eV": {"the_layer_alone": 6.87, "with_it": 6.84}, "wavenumbers_cm-1": "23 31 56 80 86 632 633 1320 2344", "to_the_nearest_spectators_Å": ["C2–O(l) 2.94", "C2–O(l) 2.95", "O3–O(l) 3.03"], "structure_Å": "O1 0.00 0.00 4.29; C2 0.66 0.82 3.79; O3 1.33 1.64 3.29; O(l) 1.26 -0.83 1.42; O(l) -1.08 1.08 1.42; O(l) 0.16 4.35 2.60"}, "notes": ["CO2* is bound differently on the clean face (O to 1 Rh; C to 3 Rh; O to 2 Rh), so the two faces' values are of unlike states."], "run_times": ["a search for a fragment's layers with the learned potential PET-MAD (116 atoms): 4,606 s on 16 vCPUs (AMD EPYC).", "anneals by molecular dynamics, and relaxations with a learned potential, and not DFT (92 atoms): 106 s on one shared H100.", "relaxations with a learned potential, and not DFT, 2 runs (92 to 95 atoms): 2 s each on one shared H100.", "rev-vdW-DF2 relaxation of a slab in our DFT code, 9 runs (92 to 95 atoms): 141 to 735 s each on 16 vCPUs (AMD EPYC, Intel Xeon).", "rev-vdW-DF2 single point on a slab in our DFT code, with a search for lower electronic states, 4 runs (92 to 95 atoms): 113 to 1,189 s each on 16 vCPUs (AMD EPYC, Intel Xeon).", "a search for a fragment's poses with the learned potential PET-MAD (75 atoms): 389 s on 16 vCPUs (AMD EPYC).", "a search for a fragment's poses among spectators with the learned potential PET-MAD (95 atoms): 534 s on 16 vCPUs (AMD EPYC).", "r²SCAN+rVV10 single point on a slab in our DFT code, with a search for lower electronic states, 2 runs (92 to 95 atoms): 153 to 162 s each on 16 vCPUs (AMD EPYC).", "optB88-vdW single point on a slab in our DFT code, with a search for lower electronic states, 2 runs (92 to 95 atoms): 78 to 227 s each on 16 vCPUs (AMD EPYC, Intel Xeon).", "RPBE single point on a slab in our DFT code, with a search for lower electronic states, 2 runs (92 to 95 atoms): 38 to 173 s each on 16 vCPUs (AMD EPYC, Intel Xeon).", "rev-vdW-DF2 force constants of an adsorbate by finite differences in our DFT code (95 atoms): 388 s on 16 vCPUs (AMD EPYC)."]}